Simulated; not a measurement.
{"material": "amorphous Al₀.₈Sn₀.₂O₁.₆ on 4H-SiC", "family": "amorphous insulators on GaN and silicon carbide", "design": {"channel": "4H-SiC", "host": "Al", "guest": "Sn", "share": 0.2, "nitrogen": 0}, "what": "one periodic stack of amorphous Al₀.₈Sn₀.₂O₁.₆ and 4H-SiC(0001), with two interfaces", "formula": "Al36Sn9C120H24O84Si120", "method": "Quenched from the melt with the learned potential PET-MAD, and partly relaxed in r²SCAN with the channel's inner planes held. The barriers use this stack's line-up, HSE06 edges for the channel, and dielectric-dependent PBE0 edges for the vibrating glass. The channel is two mirrored halves, whose backs are capped with hydrogen and face each other across a gap.", "check_against_measurements": {"summary": "Barriers for holes were compared with 18 photoemission values from three groups, mostly of simple oxides on GaN. A change of insulator within one group's values was 0.63 eV off, against 1.03 eV for predicting no change, but among the metal oxides alone it was hardly better than predicting no change. Barriers for electrons failed the same check (1.6 eV off, no better than no change), and oxynitrides, the interface's own dipole and the other properties are unchecked.", "properties": {"barrier for holes": {"bar": "missed, with an error in a change of 0.63 eV, where 0.5 was allowed and predicting no change gives 1.03", "least_change_taken_as_resolved": "0.65 eV"}}, "failed": {"barrier for electrons": "an error in a change of 1.63 eV, against a bar of 0.50 and 1.60 for predicting no change"}}, "known_limit": "Against 12 measured cases on GaN and SiC, ten of this method's conduction edges were within about 0.8 eV, as often high as low. MgO's was about 3 eV too low, and that of an oxide of Al and Ti 1.5 eV too high. So a change in the barrier for electrons between insulators was no better than predicting none.", "caveats": ["By our own rule, a cell is partly crystallised if its cations' strongest Bragg peak is over half a perfect crystal's. Glassy ones have 0.15 to 0.4 of it, and some lie between.", "The hybrid's gaps of these glasses can miss those of real films by about 2 eV either way. Silica's is 9.9 eV against a measured 8.9 (Afanas'ev and Stesmans, 2000), and MgO's barriers on GaN are 2.3 eV for holes and 0.1 for electrons, against a measured 1.2 and 2.8 (Supardan and colleagues, 2019)."], "against_photoemission": "This very pair wasn't compared. In the check's Al₂O₃ on 4H-SiC, the insulator's conduction edge over the channel's valence edge is 0.82 eV below one group's measured value, and the barrier for holes is 0.71 eV above one group's measured value. This design may miss by another amount.", "quench_ps": 13.8, "partly_crystallised": false, "strongest_bragg_peak_of_the_cations": 0.257, "barriers_ev": {"electrons": null, "holes": null}, "r2scan_gap_at_one_k_point_ev": 0.003, "largest_force_left_ev_angstrom": 0.089, "structure_from_learned_potential": {"lattice_angstrom": [[9.228, 5.328, 0.0], [-9.228, 5.328, 0.0], [0.0, 0.0, 46.967]], "sites_fractional": [["Si", 0.0055, 0.5096, 0.5851], ["Si", 0.1709, 0.8386, 0.5847], ["Si", 0.0011, 0.0097, 0.5841], ["Si", 0.167, 0.336, 0.5827], ["Si", 0.3361, 0.6695, 0.5837], ["Si", 0.3332, 0.1701, 0.5838], ["Si", 0.4978, 0.5034, 0.5831], ["Si", 0.6704, 0.8363, 0.5821], ["Si", 0.5007, 0.0065, 0.5831], ["Si", 0.6712, 0.3403, 0.5851], ["Si", 0.8351, 0.6684, 0.5831], ["Si", 0.8253, 0.1621, 0.5854], ["C", 0.1706, 0.6726, 0.5702], ["C", 0.3338, 0.0043, 0.5696], ["C", 0.1681, 0.1705, 0.5695], ["C", 0.3328, 0.502, 0.569], ["C", 0.5026, 0.838, 0.5704], ["C", 0.5017, 0.3371, 0.5711], ["C", 0.6666, 0.6673, 0.5695], ["C", 0.8341, 0.0034, 0.5692], ["C", 0.6675, 0.1723, 0.5702], ["C", 0.837, 0.5034, 0.5701], ["C", 0.0023, 0.8393, 0.5714], ["C", 0.9967, 0.3343, 0.5721], ["Si", 0.1672, 0.6677, 0.5304], ["Si", 0.3331, 0.0005, 0.53], ["Si", 0.1668, 0.167, 0.5299], ["Si", 0.3331, 0.5002, 0.5296], ["Si", 0.5002, 0.8341, 0.5302], ["Si", 0.5004, 0.3338, 0.5305], ["Si", 0.6665, 0.6664, 0.5298], ["Si", 0.8336, 0.0009, 0.5298], ["Si", 0.6672, 0.168, 0.5303], ["Si", 0.834, 0.5002, 0.5303], ["Si", 0.0006, 0.8346, 0.5307], ["Si", 0.9987, 0.3333, 0.531], ["C", 0.1667, 0.5, 0.5166], ["C", 0.3333, 0.8333, 0.5166], ["C", 0.1667, 1.0, 0.5166], ["C", 0.3333, 0.3333, 0.5166], ["C", 0.5, 0.6667, 0.5166], ["C", 0.5, 0.1667, 0.5166], ["C", 0.6667, 0.5, 0.5166], ["C", 0.8333, 0.8333, 0.5166], ["C", 0.6667, 1.0, 0.5166], ["C", 0.8333, 0.3333, 0.5166], ["C", 0.0, 0.6667, 0.5166], ["C", 0.0, 0.1667, 0.5166], ["Si", 0.1667, 0.5, 0.4763], ["Si", 0.3333, 0.8333, 0.4763], ["Si", 0.1667, 1.0, 0.4763], ["Si", 0.3333, 0.3333, 0.4763], ["Si", 0.5, 0.6667, 0.4763], ["Si", 0.5, 0.1667, 0.4763], ["Si", 0.6667, 0.5, 0.4763], ["Si", 0.8333, 0.8333, 0.4763], ["Si", 0.6667, 1.0, 0.4763], ["Si", 0.8333, 0.3333, 0.4763], ["Si", 0.0, 0.6667, 0.4763], ["Si", 0.0, 0.1667, 0.4763], ["C", 0.1667, 0.6667, 0.4628], ["C", 0.3333, 0.0, 0.4628], ["C", 0.1667, 0.1667, 0.4628], ["C", 0.3333, 0.5, 0.4628], ["C", 0.5, 0.8333, 0.4628], ["C", 0.5, 0.3333, 0.4628], ["C", 0.6667, 0.6667, 0.4628], ["C", 0.8333, 0.0, 0.4628], ["C", 0.6667, 0.1667, 0.4628], ["C", 0.8333, 0.5, 0.4628], ["C", 0.0, 0.8333, 0.4628], ["C", 0.0, 0.3333, 0.4628], ["Si", 0.1667, 0.6667, 0.4226], ["Si", 0.3333, 0.0, 0.4226], ["Si", 0.1667, 0.1667, 0.4226], ["Si", 0.3333, 0.5, 0.4226], ["Si", 0.5, 0.8333, 0.4226], ["Si", 0.5, 0.3333, 0.4226], ["Si", 0.6667, 0.6667, 0.4226], ["Si", 0.8333, 0.0, 0.4226], ["Si", 0.6667, 0.1667, 0.4226], ["Si", 0.8333, 0.5, 0.4226], ["Si", 0.0, 0.8333, 0.4226], ["Si", 0.0, 0.3333, 0.4226], ["C", 1.0, 0.5, 0.4094], ["C", 0.1667, 0.8333, 0.4094], ["C", 0.0, 0.0, 0.4094], ["C", 0.1667, 0.3333, 0.4094], ["C", 0.3333, 0.6667, 0.4094], ["C", 0.3333, 0.1667, 0.4094], ["C", 0.5, 0.5, 0.4094], ["C", 0.6667, 0.8333, 0.4094], ["C", 0.5, 1.0, 0.4094], ["C", 0.6667, 0.3333, 0.4094], ["C", 0.8333, 0.6667, 0.4094], ["C", 0.8333, 0.1667, 0.4094], ["Si", 1.0, 0.5, 0.369], ["Si", 0.1667, 0.8333, 0.369], ["Si", 0.0, 0.0, 0.369], ["Si", 0.1667, 0.3333, 0.369], ["Si", 0.3333, 0.6667, 0.369], ["Si", 0.3333, 0.1667, 0.369], ["Si", 0.5, 0.5, 0.369], ["Si", 0.6667, 0.8333, 0.369], ["Si", 0.5, 1.0, 0.369], ["Si", 0.6667, 0.3333, 0.369], ["Si", 0.8333, 0.6667, 0.369], ["Si", 0.8333, 0.1667, 0.369], ["C", 0.1667, 0.6667, 0.3556], ["C", 0.3333, 0.0, 0.3556], ["C", 0.1667, 0.1667, 0.3556], ["C", 0.3333, 0.5, 0.3556], ["C", 0.5, 0.8333, 0.3556], ["C", 0.5, 0.3333, 0.3556], ["C", 0.6667, 0.6667, 0.3556], ["C", 0.8333, 0.0, 0.3556], ["C", 0.6667, 0.1667, 0.3556], ["C", 0.8333, 0.5, 0.3556], ["C", 0.0, 0.8333, 0.3556], ["C", 0.0, 0.3333, 0.3556], ["H", 0.1667, 0.6667, 0.3328], ["H", 0.3333, 0.0, 0.3328], ["H", 0.1667, 0.1667, 0.3328], ["H", 0.3333, 0.5, 0.3328], ["H", 0.5, 0.8333, 0.3328], ["H", 0.5, 0.3333, 0.3328], ["H", 0.6667, 0.6667, 0.3328], ["H", 0.8333, 0.0, 0.3328], ["H", 0.6667, 0.1667, 0.3328], ["H", 0.8333, 0.5, 0.3328], ["H", 0.0, 0.8333, 0.3328], ["H", 0.0, 0.3333, 0.3328], ["Si", 0.0008, 0.5045, 1.0], ["Si", 0.1686, 0.8322, 0.0002], ["Si", 0.0004, 0.007, 0.9992], ["Si", 0.1703, 0.3365, 0.9983], ["Si", 0.3313, 0.6662, 0.9999], ["Si", 0.327, 0.1654, 0.9999], ["Si", 0.4994, 0.5051, 0.9996], ["Si", 0.6686, 0.8343, 0.9987], ["Si", 0.5005, 0.0073, 0.9993], ["Si", 0.6707, 0.3346, 0.0001], ["Si", 0.8299, 0.6649, 0.0001], ["Si", 0.8287, 0.166, 0.9986], ["C", 0.1668, 0.6675, 0.0145], ["C", 0.3321, 0.0014, 0.0137], ["C", 0.1658, 0.1701, 0.014], ["C", 0.3328, 0.5012, 0.0139], ["C", 0.5008, 0.8366, 0.0118], ["C", 0.4995, 0.3342, 0.0117], ["C", 0.6664, 0.6688, 0.0139], ["C", 0.8319, 0.0017, 0.0131], ["C", 0.6669, 0.1683, 0.0142], ["C", 0.8339, 0.5016, 0.0144], ["C", 1.0, 0.8355, 0.0119], ["C", 0.9995, 0.3338, 0.0115], ["Si", 0.1667, 0.6667, 0.0538], ["Si", 0.3332, 0.0002, 0.0535], ["Si", 0.1664, 0.1674, 0.0535], ["Si", 0.333, 0.4999, 0.0535], ["Si", 0.5004, 0.8341, 0.0527], ["Si", 0.4998, 0.3335, 0.0528], ["Si", 0.6665, 0.6672, 0.0535], ["Si", 0.8329, 0.0003, 0.0531], ["Si", 0.6669, 0.1668, 0.0536], ["Si", 0.8335, 0.5002, 0.0538], ["Si", 1.0, 0.8339, 0.0528], ["Si", 1.0, 0.3331, 0.0526], ["C", 0.1667, 0.5, 0.0669], ["C", 0.3333, 0.8333, 0.0669], ["C", 0.1667, 1.0, 0.0669], ["C", 0.3333, 0.3333, 0.0669], ["C", 0.5, 0.6667, 0.0669], ["C", 0.5, 0.1667, 0.0669], ["C", 0.6667, 0.5, 0.0669], ["C", 0.8333, 0.8333, 0.0669], ["C", 0.6667, 1.0, 0.0669], ["C", 0.8333, 0.3333, 0.0669], ["C", 0.0, 0.6667, 0.0669], ["C", 0.0, 0.1667, 0.0669], ["Si", 0.1667, 0.5, 0.1072], ["Si", 0.3333, 0.8333, 0.1072], ["Si", 0.1667, 1.0, 0.1072], ["Si", 0.3333, 0.3333, 0.1072], ["Si", 0.5, 0.6667, 0.1072], ["Si", 0.5, 0.1667, 0.1072], ["Si", 0.6667, 0.5, 0.1072], ["Si", 0.8333, 0.8333, 0.1072], ["Si", 0.6667, 1.0, 0.1072], ["Si", 0.8333, 0.3333, 0.1072], ["Si", 0.0, 0.6667, 0.1072], ["Si", 0.0, 0.1667, 0.1072], ["C", 0.1667, 0.6667, 0.1206], ["C", 0.3333, 0.0, 0.1206], ["C", 0.1667, 0.1667, 0.1206], ["C", 0.3333, 0.5, 0.1206], ["C", 0.5, 0.8333, 0.1206], ["C", 0.5, 0.3333, 0.1206], ["C", 0.6667, 0.6667, 0.1206], ["C", 0.8333, 0.0, 0.1206], ["C", 0.6667, 0.1667, 0.1206], ["C", 0.8333, 0.5, 0.1206], ["C", 0.0, 0.8333, 0.1206], ["C", 0.0, 0.3333, 0.1206], ["Si", 0.1667, 0.6667, 0.1608], ["Si", 0.3333, 0.0, 0.1608], ["Si", 0.1667, 0.1667, 0.1608], ["Si", 0.3333, 0.5, 0.1608], ["Si", 0.5, 0.8333, 0.1608], ["Si", 0.5, 0.3333, 0.1608], ["Si", 0.6667, 0.6667, 0.1608], ["Si", 0.8333, 0.0, 0.1608], ["Si", 0.6667, 0.1667, 0.1608], ["Si", 0.8333, 0.5, 0.1608], ["Si", 0.0, 0.8333, 0.1608], ["Si", 0.0, 0.3333, 0.1608], ["C", 1.0, 0.5, 0.1741], ["C", 0.1667, 0.8333, 0.1741], ["C", 0.0, 0.0, 0.1741], ["C", 0.1667, 0.3333, 0.1741], ["C", 0.3333, 0.6667, 0.1741], ["C", 0.3333, 0.1667, 0.1741], ["C", 0.5, 0.5, 0.1741], ["C", 0.6667, 0.8333, 0.1741], ["C", 0.5, 1.0, 0.1741], ["C", 0.6667, 0.3333, 0.1741], ["C", 0.8333, 0.6667, 0.1741], ["C", 0.8333, 0.1667, 0.1741], ["Si", 1.0, 0.5, 0.2144], ["Si", 0.1667, 0.8333, 0.2144], ["Si", 0.0, 0.0, 0.2144], ["Si", 0.1667, 0.3333, 0.2144], ["Si", 0.3333, 0.6667, 0.2144], ["Si", 0.3333, 0.1667, 0.2144], ["Si", 0.5, 0.5, 0.2144], ["Si", 0.6667, 0.8333, 0.2144], ["Si", 0.5, 1.0, 0.2144], ["Si", 0.6667, 0.3333, 0.2144], ["Si", 0.8333, 0.6667, 0.2144], ["Si", 0.8333, 0.1667, 0.2144], ["C", 0.1667, 0.6667, 0.2279], ["C", 0.3333, 0.0, 0.2279], ["C", 0.1667, 0.1667, 0.2279], ["C", 0.3333, 0.5, 0.2279], ["C", 0.5, 0.8333, 0.2279], ["C", 0.5, 0.3333, 0.2279], ["C", 0.6667, 0.6667, 0.2279], ["C", 0.8333, 0.0, 0.2279], ["C", 0.6667, 0.1667, 0.2279], ["C", 0.8333, 0.5, 0.2279], ["C", 0.0, 0.8333, 0.2279], ["C", 0.0, 0.3333, 0.2279], ["H", 0.1667, 0.6667, 0.2506], ["H", 0.3333, 0.0, 0.2506], ["H", 0.1667, 0.1667, 0.2506], ["H", 0.3333, 0.5, 0.2506], ["H", 0.5, 0.8333, 0.2506], ["H", 0.5, 0.3333, 0.2506], ["H", 0.6667, 0.6667, 0.2506], ["H", 0.8333, 0.0, 0.2506], ["H", 0.6667, 0.1667, 0.2506], ["H", 0.8333, 0.5, 0.2506], ["H", 0.0, 0.8333, 0.2506], ["H", 0.0, 0.3333, 0.2506], ["O", 0.1049, 0.5717, 0.8676], ["Al", 0.406, 0.0162, 0.7022], ["Al", 0.0089, 0.8825, 0.6731], ["O", 0.3408, 0.6559, 0.6176], ["Al", 0.2892, 0.0101, 0.6398], ["Al", 0.8025, 0.7127, 0.8503], ["O", 0.9686, 0.1528, 0.6629], ["O", 0.4925, 0.017, 0.6172], ["O", 0.1567, 0.2433, 0.7689], ["Al", 0.1719, 0.6642, 0.9431], ["Sn", 0.9166, 0.5031, 0.8851], ["O", 0.6842, 0.5189, 0.6686], ["O", 0.6837, 0.8286, 0.964], ["O", 0.7911, 0.1237, 0.6194], ["O", 0.1408, 0.9869, 0.92], ["O", 0.1019, 0.3578, 0.7099], ["O", 0.3878, 0.6805, 0.7087], ["O", 0.4913, 0.5164, 0.6183], ["O", 0.3119, 0.6493, 0.9658], ["Al", 0.9829, 0.8096, 0.9103], ["Al", 0.3401, 0.4968, 0.9396], ["O", 0.6581, 0.0294, 0.9185], ["Al", 0.5199, 0.6713, 0.8823], ["Al", 0.1509, 0.1962, 0.6453], ["O", 0.187, 0.825, 0.9656], ["O", 0.162, 0.0411, 0.6611], ["O", 0.8609, 0.7699, 0.7663], ["O", 0.7352, 0.4539, 0.7793], ["Sn", 0.0087, 0.2527, 0.7468], ["O", 0.5078, 0.6259, 0.9187], ["Sn", 0.6767, 0.6649, 0.6406], ["O", 0.2038, 0.5215, 0.8074], ["O", 0.9062, 0.8005, 0.82], ["O", 0.5303, 0.8731, 0.7605], ["Al", 0.3334, 0.3615, 0.7815], ["O", 0.8381, 0.0302, 0.7434], ["Al", 0.8414, 0.8527, 0.7354], ["O", 0.0034, 0.0348, 0.9653], ["O", 0.5036, 0.0393, 0.9654], ["O", 0.1926, 0.3409, 0.9639], ["Al", 0.2576, 0.6085, 0.8859], ["O", 0.9998, 0.0433, 0.6182], ["O", 0.4113, 0.006, 0.6653], ["Sn", 0.0717, 0.8853, 0.7914], ["Al", 0.6061, 0.5613, 0.7001], ["O", 0.3449, 0.5174, 0.8691], ["O", 0.4995, 0.5278, 0.9655], ["Al", 0.4666, 0.3244, 0.7304], ["O", 0.5203, 0.0629, 0.8699], ["O", 0.8443, 0.8503, 0.6595], ["O", 0.6847, 0.7453, 0.8679], ["O", 0.5451, 0.2564, 0.8218], ["O", 0.8237, 0.244, 0.7221], ["O", 0.4228, 0.4442, 0.7122], ["O", 0.0025, 0.1528, 0.9177], ["Al", 0.7397, 0.3973, 0.6543], ["Al", 0.6749, 0.1917, 0.9386], ["O", 0.002, 0.6551, 0.9229], ["Al", 0.5842, 0.2754, 0.7855], ["O", 0.4149, 0.1666, 0.7141], ["O", 0.8078, 0.6404, 0.9659], ["O", 0.6562, 0.945, 0.6645], ["Al", 0.3118, 0.5043, 0.6385], ["Al", 0.6026, 0.2342, 0.8582], ["O", 0.828, 0.6581, 0.6175], ["O", 0.6984, 0.3384, 0.966], ["O", 0.3188, 0.1625, 0.6185], ["Al", 0.5259, 0.4039, 0.836], ["Sn", 0.826, 0.0025, 0.9353], ["O", 0.0028, 0.5278, 0.9657], ["O", 0.2776, 0.3621, 0.6644], ["Al", 0.3716, 0.7921, 0.7344], ["O", 0.691, 0.5601, 0.8265], ["Al", 0.1005, 0.5656, 0.7848], ["O", 0.6574, 0.4502, 0.7237], ["Al", 0.8284, 0.5021, 0.944], ["Al", 0.1539, 0.1746, 0.9374], ["O", 0.0695, 0.7492, 0.6733], ["Al", 0.8191, 0.6302, 0.7961], ["Al", 0.5648, 0.8016, 0.6915], ["O", 0.8261, 0.8153, 0.9225], ["O", 0.3294, 0.8555, 0.9185], ["Sn", 0.813, 0.4179, 0.7429], ["O", 0.44, 0.2864, 0.7681], ["O", 0.8021, 0.1511, 0.964], ["O", 0.9178, 0.7026, 0.8767], ["O", 0.1842, 0.8509, 0.6193], ["O", 0.9814, 0.5917, 0.7286], ["O", 0.2608, 0.8593, 0.7196], ["O", 0.6709, 0.5018, 0.9235], ["Al", 0.5026, 0.3496, 0.9104], ["O", 0.7021, 0.222, 0.6673], ["O", 0.4305, 0.7707, 0.8808], ["Al", 0.665, 0.048, 0.7436], ["O", 0.5211, 0.3452, 0.8716], ["O", 0.3681, 0.3885, 0.8194], ["O", 0.5079, 0.1892, 0.9224], ["O", 0.5391, 0.9634, 0.7136], ["O", 0.7848, 0.3645, 0.8576], ["O", 0.4288, 0.5341, 0.7668], ["Al", 0.8257, 0.9956, 0.6408], ["Al", 0.287, 0.4807, 0.6947], ["O", 0.9198, 0.4643, 0.6695], ["O", 0.528, 0.6435, 0.6697], ["Sn", 0.3248, 0.0116, 0.9393], ["O", 0.9718, 0.3972, 0.7675], ["O", 0.2954, 0.1464, 0.9655], ["O", 0.9868, 0.8664, 0.712], ["O", 0.6915, 0.8368, 0.6168], ["O", 0.1812, 0.3408, 0.6174], ["O", 0.2079, 0.5511, 0.665], ["O", 0.0062, 0.6569, 0.7935], ["Al", 0.5894, 0.0543, 0.6495], ["O", 0.6828, 0.7526, 0.7138], ["Al", 0.3247, 0.5224, 0.8326], ["Al", 0.0725, 0.7542, 0.7121], ["Al", 0.4937, 0.9407, 0.896], ["O", 0.6791, 0.3495, 0.6194], ["O", 0.6495, 0.1875, 0.7626], ["Sn", 0.4289, 0.6959, 0.7852], ["Sn", 0.9165, 0.2848, 0.6822], ["Al", 0.664, 0.6553, 0.9402], ["O", 0.4762, 0.6954, 0.8243], ["Al", 0.0845, 0.6075, 0.6531], ["O", 0.2575, 0.6897, 0.7638], ["O", 0.3306, 0.3285, 0.922], ["O", 0.0203, 0.5343, 0.6189], ["O", 0.8209, 0.3647, 0.9196], ["O", 0.2136, 0.5477, 0.9207]]}, "structure_after_r2scan": {"lattice_angstrom": [[9.228, 5.328, 0.0], [-9.228, 5.328, 0.0], [0.0, 0.0, 46.967]], "sites_fractional": [["Si", 0.0051, 0.5057, 0.5852], ["Si", 0.1704, 0.8352, 0.5846], ["Si", 0.0011, 0.0056, 0.5839], ["Si", 0.1665, 0.3324, 0.5827], ["Si", 0.3353, 0.6656, 0.5841], ["Si", 0.3321, 0.1665, 0.584], ["Si", 0.4975, 0.5, 0.5831], ["Si", 0.6703, 0.8323, 0.5825], ["Si", 0.5001, 0.003, 0.5835], ["Si", 0.6711, 0.3367, 0.5853], ["Si", 0.8346, 0.6646, 0.583], ["Si", 0.8254, 0.1581, 0.5857], ["C", 0.1693, 0.6684, 0.5702], ["C", 0.333, 0.001, 0.5697], ["C", 0.1671, 0.1667, 0.5694], ["C", 0.3316, 0.4981, 0.569], ["C", 0.5015, 0.8341, 0.5709], ["C", 0.5005, 0.3329, 0.5713], ["C", 0.6656, 0.6635, 0.5694], ["C", 0.8331, 0.9991, 0.5693], ["C", 0.6664, 0.1679, 0.5704], ["C", 0.8359, 0.4992, 0.57], ["C", 0.0009, 0.835, 0.5712], ["C", 0.9955, 0.3302, 0.5722], ["Si", 0.1676, 0.6676, 0.5304], ["Si", 0.3335, 0.0005, 0.5301], ["Si", 0.1672, 0.1668, 0.5299], ["Si", 0.3334, 0.5001, 0.5297], ["Si", 0.5004, 0.8338, 0.5304], ["Si", 0.5006, 0.3335, 0.5306], ["Si", 0.6667, 0.6662, 0.5298], ["Si", 0.8339, 0.0007, 0.5299], ["Si", 0.6675, 0.1678, 0.5305], ["Si", 0.8343, 0.4999, 0.5303], ["Si", 0.0008, 0.8343, 0.5306], ["Si", 0.9987, 0.3329, 0.531], ["C", 0.1667, 0.5, 0.5166], ["C", 0.3333, 0.8333, 0.5166], ["C", 0.1667, 1.0, 0.5166], ["C", 0.3333, 0.3333, 0.5166], ["C", 0.5, 0.6667, 0.5166], ["C", 0.5, 0.1667, 0.5166], ["C", 0.6667, 0.5, 0.5166], ["C", 0.8333, 0.8333, 0.5166], ["C", 0.6667, 1.0, 0.5166], ["C", 0.8333, 0.3333, 0.5166], ["C", 0.0, 0.6667, 0.5166], ["C", 0.0, 0.1667, 0.5166], ["Si", 0.1667, 0.5, 0.4763], ["Si", 0.3333, 0.8333, 0.4763], ["Si", 0.1667, 1.0, 0.4763], ["Si", 0.3333, 0.3333, 0.4763], ["Si", 0.5, 0.6667, 0.4763], ["Si", 0.5, 0.1667, 0.4763], ["Si", 0.6667, 0.5, 0.4763], ["Si", 0.8333, 0.8333, 0.4763], ["Si", 0.6667, 1.0, 0.4763], ["Si", 0.8333, 0.3333, 0.4763], ["Si", 0.0, 0.6667, 0.4763], ["Si", 0.0, 0.1667, 0.4763], ["C", 0.1667, 0.6667, 0.4628], ["C", 0.3333, 0.0, 0.4628], ["C", 0.1667, 0.1667, 0.4628], ["C", 0.3333, 0.5, 0.4628], ["C", 0.5, 0.8333, 0.4628], ["C", 0.5, 0.3333, 0.4628], ["C", 0.6667, 0.6667, 0.4628], ["C", 0.8333, 0.0, 0.4628], ["C", 0.6667, 0.1667, 0.4628], ["C", 0.8333, 0.5, 0.4628], ["C", 0.0, 0.8333, 0.4628], ["C", 0.0, 0.3333, 0.4628], ["Si", 0.1667, 0.6667, 0.4226], ["Si", 0.3333, 0.0, 0.4226], ["Si", 0.1667, 0.1667, 0.4226], ["Si", 0.3333, 0.5, 0.4226], ["Si", 0.5, 0.8333, 0.4226], ["Si", 0.5, 0.3333, 0.4226], ["Si", 0.6667, 0.6667, 0.4226], ["Si", 0.8333, 0.0, 0.4226], ["Si", 0.6667, 0.1667, 0.4226], ["Si", 0.8333, 0.5, 0.4226], ["Si", 0.0, 0.8333, 0.4226], ["Si", 0.0, 0.3333, 0.4226], ["C", 1.0, 0.5, 0.4094], ["C", 0.1667, 0.8333, 0.4094], ["C", 0.0, 0.0, 0.4094], ["C", 0.1667, 0.3333, 0.4094], ["C", 0.3333, 0.6667, 0.4094], ["C", 0.3333, 0.1667, 0.4094], ["C", 0.5, 0.5, 0.4094], ["C", 0.6667, 0.8333, 0.4094], ["C", 0.5, 1.0, 0.4094], ["C", 0.6667, 0.3333, 0.4094], ["C", 0.8333, 0.6667, 0.4094], ["C", 0.8333, 0.1667, 0.4094], ["Si", 1.0, 0.5, 0.369], ["Si", 0.1667, 0.8333, 0.369], ["Si", 0.0, 0.0, 0.369], ["Si", 0.1667, 0.3333, 0.369], ["Si", 0.3333, 0.6667, 0.369], ["Si", 0.3333, 0.1667, 0.369], ["Si", 0.5, 0.5, 0.369], ["Si", 0.6667, 0.8333, 0.369], ["Si", 0.5, 1.0, 0.369], ["Si", 0.6667, 0.3333, 0.369], ["Si", 0.8333, 0.6667, 0.369], ["Si", 0.8333, 0.1667, 0.369], ["C", 0.1667, 0.6667, 0.3556], ["C", 0.3333, 0.0, 0.3556], ["C", 0.1667, 0.1667, 0.3556], ["C", 0.3333, 0.5, 0.3556], ["C", 0.5, 0.8333, 0.3556], ["C", 0.5, 0.3333, 0.3556], ["C", 0.6667, 0.6667, 0.3556], ["C", 0.8333, 0.0, 0.3556], ["C", 0.6667, 0.1667, 0.3556], ["C", 0.8333, 0.5, 0.3556], ["C", 0.0, 0.8333, 0.3556], ["C", 0.0, 0.3333, 0.3556], ["H", 0.1667, 0.6667, 0.3328], ["H", 0.3333, 0.0, 0.3328], ["H", 0.1667, 0.1667, 0.3328], ["H", 0.3333, 0.5, 0.3328], ["H", 0.5, 0.8333, 0.3328], ["H", 0.5, 0.3333, 0.3328], ["H", 0.6667, 0.6667, 0.3328], ["H", 0.8333, 0.0, 0.3328], ["H", 0.6667, 0.1667, 0.3328], ["H", 0.8333, 0.5, 0.3328], ["H", 0.0, 0.8333, 0.3328], ["H", 0.0, 0.3333, 0.3328], ["Si", 0.0013, 0.5033, 1.0], ["Si", 0.1689, 0.8307, 0.0001], ["Si", 0.0005, 0.0051, 0.9994], ["Si", 0.1708, 0.335, 0.9984], ["Si", 0.3316, 0.6646, 0.9999], ["Si", 0.3271, 0.1635, 0.9997], ["Si", 0.4998, 0.5035, 0.9997], ["Si", 0.6689, 0.8325, 0.9988], ["Si", 0.501, 0.0057, 0.9994], ["Si", 0.6709, 0.3331, 0.0002], ["Si", 0.83, 0.6631, 0.0], ["Si", 0.8293, 0.1646, 0.9986], ["C", 0.1665, 0.6655, 0.0145], ["C", 0.3317, 0.9995, 0.0137], ["C", 0.1654, 0.1679, 0.014], ["C", 0.3326, 0.4992, 0.0139], ["C", 0.5004, 0.8345, 0.0117], ["C", 0.4988, 0.332, 0.0116], ["C", 0.6661, 0.6665, 0.0139], ["C", 0.8315, 0.9996, 0.0132], ["C", 0.6666, 0.1662, 0.0142], ["C", 0.8335, 0.4997, 0.0143], ["C", 0.9995, 0.8333, 0.0117], ["C", 0.9994, 0.332, 0.0114], ["Si", 0.167, 0.6668, 0.0538], ["Si", 0.3335, 0.0003, 0.0534], ["Si", 0.1669, 0.1676, 0.0535], ["Si", 0.3333, 0.5, 0.0534], ["Si", 0.5007, 0.8341, 0.0526], ["Si", 0.5001, 0.3334, 0.0527], ["Si", 0.6669, 0.6672, 0.0535], ["Si", 0.8332, 0.0003, 0.0531], ["Si", 0.6673, 0.1669, 0.0536], ["Si", 0.8339, 0.5004, 0.0537], ["Si", 0.0003, 0.8338, 0.0527], ["Si", 0.0003, 0.3332, 0.0525], ["C", 0.1667, 0.5, 0.0669], ["C", 0.3333, 0.8333, 0.0669], ["C", 0.1667, 1.0, 0.0669], ["C", 0.3333, 0.3333, 0.0669], ["C", 0.5, 0.6667, 0.0669], ["C", 0.5, 0.1667, 0.0669], ["C", 0.6667, 0.5, 0.0669], ["C", 0.8333, 0.8333, 0.0669], ["C", 0.6667, 1.0, 0.0669], ["C", 0.8333, 0.3333, 0.0669], ["C", 0.0, 0.6667, 0.0669], ["C", 0.0, 0.1667, 0.0669], ["Si", 0.1667, 0.5, 0.1072], ["Si", 0.3333, 0.8333, 0.1072], ["Si", 0.1667, 1.0, 0.1072], ["Si", 0.3333, 0.3333, 0.1072], ["Si", 0.5, 0.6667, 0.1072], ["Si", 0.5, 0.1667, 0.1072], ["Si", 0.6667, 0.5, 0.1072], ["Si", 0.8333, 0.8333, 0.1072], ["Si", 0.6667, 1.0, 0.1072], ["Si", 0.8333, 0.3333, 0.1072], ["Si", 0.0, 0.6667, 0.1072], ["Si", 0.0, 0.1667, 0.1072], ["C", 0.1667, 0.6667, 0.1206], ["C", 0.3333, 0.0, 0.1206], ["C", 0.1667, 0.1667, 0.1206], ["C", 0.3333, 0.5, 0.1206], ["C", 0.5, 0.8333, 0.1206], ["C", 0.5, 0.3333, 0.1206], ["C", 0.6667, 0.6667, 0.1206], ["C", 0.8333, 0.0, 0.1206], ["C", 0.6667, 0.1667, 0.1206], ["C", 0.8333, 0.5, 0.1206], ["C", 0.0, 0.8333, 0.1206], ["C", 0.0, 0.3333, 0.1206], ["Si", 0.1667, 0.6667, 0.1608], ["Si", 0.3333, 0.0, 0.1608], ["Si", 0.1667, 0.1667, 0.1608], ["Si", 0.3333, 0.5, 0.1608], ["Si", 0.5, 0.8333, 0.1608], ["Si", 0.5, 0.3333, 0.1608], ["Si", 0.6667, 0.6667, 0.1608], ["Si", 0.8333, 0.0, 0.1608], ["Si", 0.6667, 0.1667, 0.1608], ["Si", 0.8333, 0.5, 0.1608], ["Si", 0.0, 0.8333, 0.1608], ["Si", 0.0, 0.3333, 0.1608], ["C", 1.0, 0.5, 0.1741], ["C", 0.1667, 0.8333, 0.1741], ["C", 0.0, 0.0, 0.1741], ["C", 0.1667, 0.3333, 0.1741], ["C", 0.3333, 0.6667, 0.1741], ["C", 0.3333, 0.1667, 0.1741], ["C", 0.5, 0.5, 0.1741], ["C", 0.6667, 0.8333, 0.1741], ["C", 0.5, 1.0, 0.1741], ["C", 0.6667, 0.3333, 0.1741], ["C", 0.8333, 0.6667, 0.1741], ["C", 0.8333, 0.1667, 0.1741], ["Si", 1.0, 0.5, 0.2144], ["Si", 0.1667, 0.8333, 0.2144], ["Si", 0.0, 0.0, 0.2144], ["Si", 0.1667, 0.3333, 0.2144], ["Si", 0.3333, 0.6667, 0.2144], ["Si", 0.3333, 0.1667, 0.2144], ["Si", 0.5, 0.5, 0.2144], ["Si", 0.6667, 0.8333, 0.2144], ["Si", 0.5, 1.0, 0.2144], ["Si", 0.6667, 0.3333, 0.2144], ["Si", 0.8333, 0.6667, 0.2144], ["Si", 0.8333, 0.1667, 0.2144], ["C", 0.1667, 0.6667, 0.2279], ["C", 0.3333, 0.0, 0.2279], ["C", 0.1667, 0.1667, 0.2279], ["C", 0.3333, 0.5, 0.2279], ["C", 0.5, 0.8333, 0.2279], ["C", 0.5, 0.3333, 0.2279], ["C", 0.6667, 0.6667, 0.2279], ["C", 0.8333, 0.0, 0.2279], ["C", 0.6667, 0.1667, 0.2279], ["C", 0.8333, 0.5, 0.2279], ["C", 0.0, 0.8333, 0.2279], ["C", 0.0, 0.3333, 0.2279], ["H", 0.1667, 0.6667, 0.2506], ["H", 0.3333, 0.0, 0.2506], ["H", 0.1667, 0.1667, 0.2506], ["H", 0.3333, 0.5, 0.2506], ["H", 0.5, 0.8333, 0.2506], ["H", 0.5, 0.3333, 0.2506], ["H", 0.6667, 0.6667, 0.2506], ["H", 0.8333, 0.0, 0.2506], ["H", 0.6667, 0.1667, 0.2506], ["H", 0.8333, 0.5, 0.2506], ["H", 0.0, 0.8333, 0.2506], ["H", 0.0, 0.3333, 0.2506], ["O", 0.1037, 0.5667, 0.8679], ["Al", 0.4, 0.9921, 0.7026], ["Al", 0.0094, 0.8674, 0.6731], ["O", 0.3368, 0.6464, 0.6179], ["Al", 0.292, 0.0014, 0.6396], ["Al", 0.8009, 0.6992, 0.8495], ["O", 0.9683, 0.1393, 0.6628], ["O", 0.4902, 0.0122, 0.6177], ["O", 0.157, 0.2256, 0.7679], ["Al", 0.1741, 0.6615, 0.943], ["Sn", 0.9159, 0.4967, 0.8854], ["O", 0.685, 0.5072, 0.6686], ["O", 0.685, 0.8245, 0.9641], ["O", 0.7905, 0.1141, 0.6194], ["O", 0.1407, 0.9794, 0.9198], ["O", 0.0995, 0.3377, 0.7097], ["O", 0.3852, 0.657, 0.709], ["O", 0.4902, 0.5106, 0.6182], ["O", 0.3117, 0.6449, 0.9658], ["Al", 0.982, 0.8032, 0.91], ["Al", 0.3416, 0.493, 0.9396], ["O", 0.6587, 0.0224, 0.9189], ["Al", 0.5185, 0.6603, 0.8817], ["Al", 0.153, 0.1828, 0.6445], ["O", 0.1886, 0.8222, 0.9656], ["O", 0.1618, 0.0271, 0.6613], ["O", 0.8592, 0.7478, 0.766], ["O", 0.7336, 0.4329, 0.7791], ["Sn", 0.0055, 0.2297, 0.7462], ["O", 0.5095, 0.6203, 0.9185], ["Sn", 0.6766, 0.6549, 0.641], ["O", 0.1949, 0.4935, 0.808], ["O", 0.9092, 0.7811, 0.8194], ["O", 0.5246, 0.8518, 0.7607], ["Al", 0.3317, 0.3409, 0.7817], ["O", 0.8346, 0.0082, 0.7434], ["Al", 0.8391, 0.8315, 0.7353], ["O", 0.0028, 0.031, 0.9653], ["O", 0.504, 0.037, 0.9654], ["O", 0.1936, 0.3367, 0.9639], ["Al", 0.2561, 0.5996, 0.8857], ["O", 0.0005, 0.0349, 0.6182], ["O", 0.408, 0.9886, 0.6657], ["Sn", 0.0734, 0.8613, 0.7907], ["Al", 0.6038, 0.5413, 0.7002], ["O", 0.3414, 0.5052, 0.8695], ["O", 0.4997, 0.5252, 0.9655], ["Al", 0.463, 0.3015, 0.7304], ["O", 0.5209, 0.0513, 0.8704], ["O", 0.8455, 0.839, 0.6596], ["O", 0.6815, 0.7321, 0.8666], ["O", 0.5474, 0.2409, 0.8222], ["O", 0.8199, 0.2217, 0.7215], ["O", 0.4212, 0.4223, 0.7121], ["O", 0.0054, 0.1451, 0.9176], ["Al", 0.7383, 0.3839, 0.6545], ["Al", 0.6745, 0.1861, 0.939], ["O", 0.0023, 0.6504, 0.9229], ["Al", 0.583, 0.2549, 0.7857], ["O", 0.4069, 0.14, 0.7154], ["O", 0.8062, 0.6356, 0.9658], ["O", 0.6545, 0.9307, 0.6646], ["Al", 0.3128, 0.4936, 0.6385], ["Al", 0.6043, 0.2231, 0.859], ["O", 0.8261, 0.6505, 0.6172], ["O", 0.6997, 0.3348, 0.9661], ["O", 0.3144, 0.1546, 0.6189], ["Al", 0.5258, 0.388, 0.8358], ["Sn", 0.827, 0.9974, 0.9359], ["O", 0.0031, 0.5258, 0.9657], ["O", 0.2793, 0.348, 0.6638], ["Al", 0.3654, 0.7665, 0.7345], ["O", 0.6898, 0.5442, 0.8261], ["Al", 0.096, 0.539, 0.7848], ["O", 0.6535, 0.4237, 0.723], ["Al", 0.8296, 0.4975, 0.9443], ["Al", 0.1577, 0.1709, 0.9383], ["O", 0.0679, 0.7324, 0.6731], ["Al", 0.8182, 0.61, 0.7958], ["Al", 0.5622, 0.7844, 0.6918], ["O", 0.8258, 0.8105, 0.9222], ["O", 0.3299, 0.8473, 0.9192], ["Sn", 0.8092, 0.3945, 0.7428], ["O", 0.4392, 0.2669, 0.7684], ["O", 0.803, 0.1469, 0.9639], ["O", 0.9144, 0.6932, 0.8768], ["O", 0.184, 0.8453, 0.619], ["O", 0.9763, 0.5685, 0.7281], ["O", 0.2558, 0.8338, 0.7195], ["O", 0.6713, 0.4957, 0.9234], ["Al", 0.5038, 0.3432, 0.9104], ["O", 0.6994, 0.2082, 0.6672], ["O", 0.4301, 0.7608, 0.8811], ["Al", 0.6601, 0.0246, 0.7438], ["O", 0.5217, 0.3342, 0.8718], ["O", 0.366, 0.3693, 0.8197], ["O", 0.5082, 0.1834, 0.9225], ["O", 0.5348, 0.9394, 0.7134], ["O", 0.7859, 0.3538, 0.8585], ["O", 0.4307, 0.514, 0.7675], ["Al", 0.8269, 0.9848, 0.6408], ["Al", 0.2862, 0.4607, 0.6946], ["O", 0.9183, 0.448, 0.6693], ["O", 0.5254, 0.6288, 0.6695], ["Sn", 0.3251, 0.0058, 0.9392], ["O", 0.9679, 0.3729, 0.767], ["O", 0.2925, 0.1398, 0.9653], ["O", 0.9843, 0.8464, 0.7119], ["O", 0.6933, 0.829, 0.617], ["O", 0.1802, 0.3324, 0.6174], ["O", 0.2057, 0.5343, 0.6651], ["O", 0.0044, 0.6337, 0.793], ["Al", 0.5867, 0.0397, 0.6499], ["O", 0.6804, 0.732, 0.7138], ["Al", 0.3182, 0.5002, 0.8328], ["Al", 0.0674, 0.7321, 0.7119], ["Al", 0.4942, 0.9301, 0.8966], ["O", 0.6779, 0.3426, 0.6195], ["O", 0.6467, 0.1651, 0.7627], ["Sn", 0.4274, 0.6747, 0.7853], ["Sn", 0.9145, 0.2691, 0.6821], ["Al", 0.6647, 0.65, 0.9403], ["O", 0.4676, 0.6752, 0.8247], ["Al", 0.0829, 0.5908, 0.6534], ["O", 0.2538, 0.6621, 0.7639], ["O", 0.3326, 0.3233, 0.9223], ["O", 0.0182, 0.5258, 0.619], ["O", 0.8219, 0.3591, 0.9199], ["O", 0.2142, 0.5419, 0.9208]]}, "definitions": "The barrier for holes is the channel's valence edge less the insulator's, and that for electrons is the insulator's conduction edge less the channel's. By our own rule, the glass's valence edge passes over one filled level for every 20 anions, which in oxides usually puts it 0.2 to 0.7 eV under the highest, and with nitrogen can put it further. Its conduction edge passes over up to as many empty levels that are spread over fewer than ten atoms.", "notes_on_the_results": {"why_null": "Most of this design's stacks have no gap, so charge can cross their interfaces and pin the line-up. The mean barriers are left null, as are those of each stack with no gap."}, "run_times": ["r²SCAN and HSE06 on the channel's crystal (8 atoms): 8 s on 16 vCPUs (Intel Xeon).", "melt, quench and vibrations of the glass with PET-MAD, 6 runs (117 atoms): 1,785 to 2,084 s each on 4 vCPUs (AMD EPYC, Intel Xeon).", "r²SCAN relaxation of the glass in the DFT code, 6 runs (117 atoms): 78 to 272 s each on 16 vCPUs (AMD EPYC).", "levels of the glass in the DFT code, once with HSE06 and twice with dielectric-dependent PBE0, 6 runs (117 atoms): 164 to 583 s each on 16 vCPUs (AMD EPYC, Intel Xeon).", "melt and quench of the insulator on the channel with PET-MAD, 10 runs (297 atoms): 1,209 to 7,583 s each on 16 vCPUs (AMD EPYC).", "r²SCAN relaxation of the stack in the DFT code, 10 runs (393 atoms): 218 to 491 s each on 16 vCPUs (AMD EPYC, Intel Xeon)."]}